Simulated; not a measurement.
{"formula": "ZrNi2Ge3", "space_group": "I4/mmm", "property": "orbital make-up of the electronic states", "method": {"name": "r²SCAN, with Löwdin's projections of the states", "program": "our DFT code", "known_error": "In our tests on 61 crystals, our DFT code and VASP agreed within 0.05 eV on a centre and 1 point on a share nine times in ten, but another choice of orbitals often changes a share by 10 to 60% of itself, and typically moves a centre by 0.1 eV, or by 0.3 for an early metal's d and 0.7 for a metal's p."}, "notes": ["Our DFT code projects the states on free atoms' orbitals, made orthogonal by Löwdin's method, and our own script averages over energy, so counts and shares are approximate.", "A shell's centre is the mean energy of the middle 80% of its filled states, over all its element's atoms, and its marks are the means around their 10% and 90% points. Its count includes its share of the bonds, so a formally empty shell has one too.", "Energies are from the Fermi level, and states are counted down to −12 eV, or −17 for Zr 4d, Ge 4s and Ge 4p. A shell may have gaps between its marks, so its centre is a mean and needn't be a level. Weight in a distant band can pull a mark far out, and the centre too.", "Densities of states are of both spins, and are converged to about 5%, except beside narrow peaks and in dips. Those at the Fermi level are averaged over about 0.1 eV, so beside a steep edge they take in its tail.", "The rest of the states lies in shells that aren't named, such as most elements' outer s, or in no orbital, as between the atoms. Most metals' empty p shells aren't projected on, so their neighbours' counts and shares take in part of that weight."], "structure": {"cell": {"a": 3.917, "c": 23.904}, "sites": [["Zr", "4e", 0, 0, 0.1538], ["Ni", "4d", 0, 0.5, 0.25], ["Ni", "4e", 0, 0, 0.3993], ["Ge", "4e", 0, 0, 0.3044], ["Ge", "8g", 0, 0.5, 0.0519]], "relaxed_in": "r²SCAN", "starting_structure": "a calculated one, made by putting other elements into a structure from the Materials Project or the Crystallography Open Database and relaxing it with the learned potential PET-OMat"}, "values": {"filled_shells": {"Zr 4d": {"electrons_per_atom": 3.1, "centre_eV": -2.5, "lower_mark_eV": -7.0, "upper_mark_eV": -0.5}, "Ni 3d": {"electrons_per_atom": 8.9, "centre_eV": -2.56, "lower_mark_eV": -4.2, "upper_mark_eV": -1.2}, "Ge 4s": {"electrons_per_atom": 1.4, "centre_eV": -9.49, "lower_mark_eV": -12.1, "upper_mark_eV": -4.5}, "Ge 4p": {"electrons_per_atom": 2.9, "centre_eV": -4.12, "lower_mark_eV": -8.4, "upper_mark_eV": -1.3}}, "states_at_the_fermi_level_per_eV_per_atom": 0.31, "mean_states_per_eV_per_atom_in_ranges_from_the_fermi_level": {"−1.5 to 0 eV": 0.57, "−0.3 to 0 eV": 0.35, "0 to 0.3 eV": 0.38, "0 to 1.5 eV": 0.39}, "shares_at_the_fermi_level_percent": {"Ni 3d": 42, "Zr 4d": 26, "Ge 4p": 24, "Ge 4s": 3, "the rest": 4}, "states_at_the_fermi_level_per_eV_per_atom_of_its_element": {"Zr 4d": 0.49, "Ni 3d": 0.4, "Ge 4s": 0.021, "Ge 4p": 0.15}}, "ground_state": {"method": "r²SCAN", "program": "our DFT code", "energy_above_hull_meV_per_atom": 36, "magnetic_order": "none"}, "notes_on_the_results": {"notes": ["Within 1.5 eV of the Fermi level the density of states, per eV and atom and averaged over about 0.1 eV, is highest (1.21) at the lower end of that range. Within 1.5 eV of the Fermi level it is lowest (0.21) at +0.85 eV."]}, "run_times": {"this_property": ["Our DFT code, r²SCAN single point with density of states (12 atoms, 9×9×9 k-mesh, 17×17×17 k-mesh for the density of states): 49 s on 16 vCPUs (AMD EPYC)."]}}